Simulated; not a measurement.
{"formula": "SrMn6O12", "space_group": "C2/m", "property": "band gap and magnetic moments under pressure", "method": {"name": "r²SCAN+U (U = 1.7 eV on Mn), from cells of slightly less and more volume with the shape and atoms relaxed, at 0 K", "program": "dft", "known_error": "In our tests of r²SCAN on nine mostly stiff crystals without moments, the gap's dE/d ln V was on average 1.0 eV from the measured one and its dE/dP 7 meV per GPa, though a soft crystal's error per GPa can be many times that, and those tests say nothing of a magnet's slopes."}, "notes": ["The remaining notes are on the crystal's structure and ground state.", "In our tests on oxides, the gap in r²SCAN with a U missed measured ones by 0.5 eV on average, and was about as often too wide as too narrow.", "r²SCAN+U can choose the wrong magnetic order, or give one to a crystal that really has none."], "caution": "Some of these results are doubtful; see the notes after them.", "structure": {"cell": {"a": 13.386, "b": 8.633, "c": 9.561, "beta": 131.48}, "sites": [["Sr", "4g", 0, 0.2265, 0], ["Mn", "4i", 0.1621, 0, 0.8174], ["Mn", "4i", 0.361, 0, 0.5396], ["Mn", "8j", 0.1447, 0.1665, 0.4733], ["Mn", "8j", 0.1629, 0.3324, 0.8158], ["O", "4i", 0.1378, 0, 0.5956], ["O", "4i", 0.1679, 0, 0.3608], ["O", "4i", 0.1968, 0, 0.0487], ["O", "4i", 0.4549, 0, 0.2577], ["O", "8j", 0.0385, 0.1634, 0.7354], ["O", "8j", 0.1363, 0.3361, 0.5848], ["O", "8j", 0.1625, 0.3265, 0.3499], ["O", "8j", 0.2138, 0.3344, 0.082]], "relaxed_in": "r²SCAN+U (U = 1.7 eV on Mn)", "starting_structure": "a guess, made by putting other elements into another crystal's structure, and relaxing or resizing it with learned potentials"}, "values": {"gap_slope_with_pressure_meV_per_GPa": -3.0, "gap_slope_with_log_volume_eV": 0.38, "least_direct_gap_slope_with_log_volume_eV": null, "log_moment_slope_with_log_volume": 0.29, "hydrostatic_bulk_modulus_GPa": 125}, "ground_state": {"method": "r²SCAN+U", "program": "dft", "energy_above_hull_meV_per_atom": 0, "band_gap_eV": 0.45, "magnetic_order": "antiferromagnetic"}, "notes_on_the_results": {"notes": ["With 2% less and more volume (steps of 0.02 in ln V), and the shape and atoms relaxed, in the same magnetic order, the pressure changes by +2.64 and −2.36 GPa, which is a bulk modulus of 125 GPa. Each 1% of volume changes a by 0.52%, b by 0.20% and c by 0.72%, and the angles too.", "The r²SCAN+U gap changes by −7 meV when squeezed and by +9 meV when stretched, so dE/d ln V is 0.38 eV and dE/dP is −3.0 meV per GPa.", "The least direct gap is given no slope, since the cell folds the bands of a smaller one.", "The integral of the spin density's size, which is 1.12 μB per atom, changes by −0.57% when squeezed and by +0.58% when stretched, so d ln m/d ln V is 0.29.", "A slope of under 1 eV in the volume is within the method's error, so even its sign is unsure."]}, "run_times": {"this_property": ["r²SCAN+U relaxation in a fixed cell, 9 runs (76 atoms, 50 k-points, spin-polarised): from 4.2 min (5 steps) to 10 min (7 steps) on 16 vCPUs, summing to 61 min.", "r²SCAN+U single point with band energies, 3 runs (76 atoms, 50 k-points, bands at 35 k-points, spin-polarised): 2.0 to 2.2 min each on 16 vCPUs (AMD EPYC), summing to 6.3 min.", "Together these used 18 vCPU-hours."]}}